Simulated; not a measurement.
{"formula": "BaPdCuGe2", "space_group": "I-4m2", "property": "orbital make-up of the electronic states", "method": {"name": "r²SCAN, with Löwdin's projections of the states", "program": "our DFT code", "known_error": "In our tests on 61 crystals, our DFT code and VASP agreed within 0.05 eV on a centre and 1 point on a share nine times in ten, but another choice of orbitals often changes a share by 10 to 60% of itself, and typically moves a centre by 0.1 eV, or by 0.3 for an early metal's d and 0.7 for a metal's p."}, "notes": ["Our DFT code projects the states on free atoms' orbitals, made orthogonal by Löwdin's method, and our own script averages over energy, so counts and shares are approximate.", "A shell's centre is the mean energy of the middle 80% of its filled states, over all its element's atoms, and its marks are the means around their 10% and 90% points. Its count includes its share of the bonds, so a formally empty shell has one too.", "Energies are from the Fermi level, and states are counted down to −12 eV, or −17 for Ba 5p, Ge 4s and Ge 4p. A shell may have gaps between its marks, so its centre is a mean and needn't be a level. Weight in a distant band can pull a mark far out, and the centre too.", "Densities of states are of both spins, and are converged to about 5%, except beside narrow peaks and in dips. Those at the Fermi level are averaged over about 0.1 eV, so beside a steep edge they take in its tail.", "The rest of the states lies in shells that aren't named, such as most elements' outer s, or in no orbital, as between the atoms. Most metals' empty p shells aren't projected on, so their neighbours' counts and shares take in part of that weight.", "The empty d shell of Ba is projected on for the shares, and not for the counts.", "The d shell of Ba is wide enough to take in part of the neighbours' states, so its weight at the Fermi level can be too high.", "These states are calculated without spin–orbit coupling, which would split Ba 5p."], "structure": {"cell": {"a": 4.404, "c": 10.98}, "sites": [["Ba", "2a", 0, 0, 0], ["Pd", "2c", 0, 0.5, 0.25], ["Cu", "2d", 0, 0.5, 0.75], ["Ge", "4e", 0, 0, 0.3576]], "relaxed_in": "r²SCAN", "starting_structure": "a calculated one from the Alexandria database"}, "values": {"filled_shells": {"Ba 5p": {"electrons_per_atom": 6.0, "centre_eV": -13.34, "lower_mark_eV": -13.6, "upper_mark_eV": -12.3}, "Pd 4d": {"electrons_per_atom": 9.3, "centre_eV": -3.43, "lower_mark_eV": -4.7, "upper_mark_eV": -1.7}, "Cu 3d": {"electrons_per_atom": 9.7, "centre_eV": -3.15, "lower_mark_eV": -4.0, "upper_mark_eV": -2.3}, "Ge 4s": {"electrons_per_atom": 1.6, "centre_eV": -8.42, "lower_mark_eV": -9.7, "upper_mark_eV": -2.8}, "Ge 4p": {"electrons_per_atom": 3.2, "centre_eV": -2.62, "lower_mark_eV": -5.4, "upper_mark_eV": -0.4}}, "states_at_the_fermi_level_per_eV_per_atom": 0.56, "mean_states_per_eV_per_atom_in_ranges_from_the_fermi_level": {"−1.5 to 0 eV": 0.55, "−0.3 to 0 eV": 0.6, "0 to 0.3 eV": 0.51, "0 to 1.5 eV": 0.37}, "shares_at_the_fermi_level_percent": {"Ge 4p": 48, "Ba 5d": 22, "Pd 4d": 13, "Cu 3d": 7, "Ge 4s": 3, "the rest": 7}, "states_at_the_fermi_level_per_eV_per_atom_of_its_element": {"Ba 5d": 0.61, "Pd 4d": 0.37, "Cu 3d": 0.2, "Ge 4s": 0.049, "Ge 4p": 0.68}}, "ground_state": {"method": "r²SCAN", "program": "our DFT code", "energy_above_hull_meV_per_atom": 51, "magnetic_order": "none"}, "notes_on_the_results": {"notes": ["Within 1.5 eV of the Fermi level the density of states, per eV and atom and averaged over about 0.1 eV, is highest (0.70) at −1.15 eV. It stays above half of that from −1.83 to +0.83 eV, which reaches beyond those 1.5 eV. Within 1.5 eV of the Fermi level it is lowest (0.29) at +1.10 eV."]}, "run_times": {"this_property": ["Our DFT code, r²SCAN single point with density of states, 2 runs (5 atoms, 9×9×9 k-mesh, 16×16×16 k-mesh for the density of states): 64 to 68 s each on 4 vCPUs (AMD EPYC).", "Of these, the runs added for the analysis of the shells (methods run: r²SCAN) used 4.5 vCPU-minutes.", "Of these, the runs added for the analysis of the Fermi level (methods run: r²SCAN) used 4.3 vCPU-minutes.", "A calculation may also rest on runs that weren't added for it."]}}